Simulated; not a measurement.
{"formula": "Ca3SiN", "space_group": "Pm-3m", "property": "Bader charges", "method": {"name": "r²SCAN, with Bader's analysis of the density", "program": "our DFT code", "known_error": "In our tests on over 100 crystals, our DFT code's and VASP's mean charges of an element differed by 0.01 e in the median, and by about 0.3 e at most, in perchlorates, where our DFT code's match a calculation with all the electrons."}, "notes": ["A Bader charge is not an oxidation state: in a salt it's usually smaller, and in an alloy it also counts how the atoms share the space.", "Our own script averages the atoms' charges, and gives any maximum of the density on a bond between two like atoms of a non-metal or metalloid to those atoms.", "Electrons between the atoms, as in an electride, count as an atom's unless the density has a maximum there."], "caution": "The crystal's structure or ground state is in some doubt; see the notes after the results.", "values": {"mean_charges_e": {"Ca": 1.37, "Si": -2.11, "N": -2.0}, "mean_basin_volumes_Å3": {"Ca": 14.4, "Si": 47.4, "N": 19.2}}, "structure": {"cell": {"a": 4.786}, "sites": [["Ca", "3c", 0, 0.5, 0.5], ["Si", "1a", 0, 0, 0], ["N", "1b", 0.5, 0.5, 0.5]], "relaxed_in": "r²SCAN", "starting_structure": "a calculated one from the Alexandria database"}, "ground_state": {"method": "r²SCAN", "program": "our DFT code", "energy_above_hull_meV_per_atom": 78, "magnetic_order": "ferromagnetic"}, "notes_on_the_results": {"notes": ["The remaining notes are on the crystal's structure and ground state.", "DFT often gives a metal weak moments that the real one lacks, so this one's may not be real."]}, "run_times": {"this_property": ["Our DFT code, r²SCAN single point with Bader charges (5 atoms, 864 k-points, spin-polarised): 10 s on 4 vCPUs (AMD EPYC)."]}}